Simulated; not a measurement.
{"series": "Responses to fields and strains: AlN with 2 X on cation sites and 2 Si on cation sites, in a cell of 48 formula units, stress-free", "what_changes": "the element X", "about": "These values are gathered from the members' own records, and the series may have further members that aren't given here. A pair of members is compared in the methods that have both. The methods disagree on it if two put it in opposite orders, each by more than any stated margin, and it's otherwise too close to tell if one is within that margin. Signs are counted likewise. A percentage is null where the mean size is within the margin. Agreement between methods doesn't show that they're right.", "quantities": [{"quantity": "the wurtzite phase's static permittivity along c", "methods_and_checks": ["DFT, for one domain at 0 K, from structures that the learned potential PET-MAD proposed. Each functional has its own relaxations. Against measurements, the static permittivity of stress-free cells in r²SCAN+rVV10 had errors of −35 to +15% (9 values) in AlN and its alloys."], "members": [{"member": "Mg", "r²SCAN+rVV10": 9.19, "r²SCAN": 9.21, "PBEsol": 9.85, "LDA": 9.58, "HSE06": 9.19}, {"member": "Ca", "r²SCAN+rVV10": 9.45, "r²SCAN": 9.48, "PBEsol": 10.12, "LDA": 9.86, "HSE06": 9.43}, {"member": "Zn", "r²SCAN+rVV10": 9.29, "r²SCAN": 9.31, "PBEsol": 9.94, "LDA": 9.67, "HSE06": 9.28}, {"member": "Be", "r²SCAN+rVV10": 9.35, "r²SCAN": 9.38, "PBEsol": 9.99, "LDA": 9.72, "HSE06": 9.35}, {"member": "Sr", "r²SCAN+rVV10": 10.31, "r²SCAN": 10.35, "PBEsol": 10.9, "LDA": 10.66, "HSE06": 10.21}], "agreement": {"margin": 0.05, "all methods": {"on_each_member's_sign": {"agree": 5, "disagree": 0}, "on_each_pair's_order": {"agree": 9, "disagree": 0, "too_close_to_tell": 1}}, "r²SCAN against r²SCAN+rVV10": {"on_each_member's_sign": {"agree": 5, "disagree": 0}, "on_each_pair's_order": {"agree": 10, "disagree": 0}, "mean_difference": 0.028, "mean_absolute_difference_as_percent_of_the_mean_size": 0.3, "mean_absolute_difference_in_changes_between_members_as_percent_of_their_mean_size": 2.1}, "PBEsol against r²SCAN+rVV10": {"on_each_member's_sign": {"agree": 5, "disagree": 0}, "on_each_pair's_order": {"agree": 9, "disagree": 0, "too_close_to_tell": 1}, "mean_difference": 0.642, "mean_absolute_difference_as_percent_of_the_mean_size": 6.7, "mean_absolute_difference_in_changes_between_members_as_percent_of_their_mean_size": 7.5}, "LDA against r²SCAN+rVV10": {"on_each_member's_sign": {"agree": 5, "disagree": 0}, "on_each_pair's_order": {"agree": 9, "disagree": 0, "too_close_to_tell": 1}, "mean_difference": 0.38, "mean_absolute_difference_as_percent_of_the_mean_size": 4.0, "mean_absolute_difference_in_changes_between_members_as_percent_of_their_mean_size": 5.8}, "HSE06 against r²SCAN+rVV10": {"on_each_member's_sign": {"agree": 5, "disagree": 0}, "on_each_pair's_order": {"agree": 10, "disagree": 0}, "mean_difference": -0.026, "mean_absolute_difference_as_percent_of_the_mean_size": 0.3, "mean_absolute_difference_in_changes_between_members_as_percent_of_their_mean_size": 9.2}}}, {"quantity": "the wurtzite phase's e33, in C/m²", "methods_and_checks": ["DFT, for one domain at 0 K, from structures that the learned potential PET-MAD proposed. Each functional has its own relaxations. Against measurements, the constants e of stress-free cells in r²SCAN+rVV10 had errors of −13 to +24% (14 values) in AlN and its alloys."], "members": [{"member": "Mg", "r²SCAN+rVV10": 1.5, "r²SCAN": 1.45, "PBEsol": 1.57, "LDA": 1.63, "HSE06": 1.52}, {"member": "Ca", "r²SCAN+rVV10": 1.49, "r²SCAN": 1.44, "PBEsol": 1.56, "LDA": 1.62, "HSE06": 1.5}, {"member": "Zn", "r²SCAN+rVV10": 1.45, "r²SCAN": 1.4, "PBEsol": 1.53, "LDA": 1.59, "HSE06": 1.47}, {"member": "Be", "r²SCAN+rVV10": 1.46, "r²SCAN": 1.42, "PBEsol": 1.55, "LDA": 1.61, "HSE06": 1.49}, {"member": "Sr", "r²SCAN+rVV10": 1.5, "r²SCAN": 1.46, "PBEsol": 1.56, "LDA": 1.63, "HSE06": 1.51}], "agreement": {"margin": 0.015, "all methods": {"on_each_member's_sign": {"agree": 5, "disagree": 0}, "on_each_pair's_order": {"agree": 4, "disagree": 0, "too_close_to_tell": 6}}, "r²SCAN against r²SCAN+rVV10": {"on_each_member's_sign": {"agree": 5, "disagree": 0}, "on_each_pair's_order": {"agree": 6, "disagree": 0, "too_close_to_tell": 4}, "mean_difference": -0.046, "mean_absolute_difference_as_percent_of_the_mean_size": 3.1, "mean_absolute_difference_in_changes_between_members_as_percent_of_their_mean_size": 21.4}, "PBEsol against r²SCAN+rVV10": {"on_each_member's_sign": {"agree": 5, "disagree": 0}, "on_each_pair's_order": {"agree": 4, "disagree": 0, "too_close_to_tell": 6}, "mean_difference": 0.074, "mean_absolute_difference_as_percent_of_the_mean_size": 5.0, "mean_absolute_difference_in_changes_between_members_as_percent_of_their_mean_size": 50.0}, "LDA against r²SCAN+rVV10": {"on_each_member's_sign": {"agree": 5, "disagree": 0}, "on_each_pair's_order": {"agree": 5, "disagree": 0, "too_close_to_tell": 5}, "mean_difference": 0.136, "mean_absolute_difference_as_percent_of_the_mean_size": 9.2, "mean_absolute_difference_in_changes_between_members_as_percent_of_their_mean_size": 35.7}, "HSE06 against r²SCAN+rVV10": {"on_each_member's_sign": {"agree": 5, "disagree": 0}, "on_each_pair's_order": {"agree": 5, "disagree": 0, "too_close_to_tell": 5}, "mean_difference": 0.018, "mean_absolute_difference_as_percent_of_the_mean_size": 1.2, "mean_absolute_difference_in_changes_between_members_as_percent_of_their_mean_size": 35.7}}}, {"quantity": "the wurtzite phase's d33 with its plane clamped, in pm/V", "methods_and_checks": ["DFT, for one domain at 0 K, from structures that the learned potential PET-MAD proposed. Each functional has its own relaxations. Against measurements, the constants d of stress-free cells in r²SCAN+rVV10 had errors of −22 to +28% (9 values) in AlN and its alloys."], "members": [{"member": "Mg", "r²SCAN+rVV10": 3.97, "r²SCAN": 3.85, "PBEsol": 4.53, "LDA": 4.48, "HSE06": 4.05}, {"member": "Ca", "r²SCAN+rVV10": 4.09, "r²SCAN": 3.98, "PBEsol": 4.67, "LDA": 4.64, "HSE06": 4.17}, {"member": "Zn", "r²SCAN+rVV10": 3.74, "r²SCAN": 3.63, "PBEsol": 4.27, "LDA": 4.23, "HSE06": 3.84}, {"member": "Be", "r²SCAN+rVV10": 3.79, "r²SCAN": 3.67, "PBEsol": 4.35, "LDA": 4.32, "HSE06": 3.89}, {"member": "Sr", "r²SCAN+rVV10": 4.13, "r²SCAN": 4.03, "PBEsol": 4.67, "LDA": 4.65, "HSE06": 4.2}], "agreement": {"margin": 0.05, "all methods": {"on_each_member's_sign": {"agree": 5, "disagree": 0}, "on_each_pair's_order": {"agree": 8, "disagree": 0, "too_close_to_tell": 2}}, "r²SCAN against r²SCAN+rVV10": {"on_each_member's_sign": {"agree": 5, "disagree": 0}, "on_each_pair's_order": {"agree": 8, "disagree": 0, "too_close_to_tell": 2}, "mean_difference": -0.112, "mean_absolute_difference_as_percent_of_the_mean_size": 2.8, "mean_absolute_difference_in_changes_between_members_as_percent_of_their_mean_size": 4.6}, "PBEsol against r²SCAN+rVV10": {"on_each_member's_sign": {"agree": 5, "disagree": 0}, "on_each_pair's_order": {"agree": 8, "disagree": 0, "too_close_to_tell": 2}, "mean_difference": 0.554, "mean_absolute_difference_as_percent_of_the_mean_size": 14.0, "mean_absolute_difference_in_changes_between_members_as_percent_of_their_mean_size": 11.1}, "LDA against r²SCAN+rVV10": {"on_each_member's_sign": {"agree": 5, "disagree": 0}, "on_each_pair's_order": {"agree": 8, "disagree": 0, "too_close_to_tell": 2}, "mean_difference": 0.52, "mean_absolute_difference_as_percent_of_the_mean_size": 13.2, "mean_absolute_difference_in_changes_between_members_as_percent_of_their_mean_size": 13.0}, "HSE06 against r²SCAN+rVV10": {"on_each_member's_sign": {"agree": 5, "disagree": 0}, "on_each_pair's_order": {"agree": 8, "disagree": 0, "too_close_to_tell": 2}, "mean_difference": 0.086, "mean_absolute_difference_as_percent_of_the_mean_size": 2.2, "mean_absolute_difference_in_changes_between_members_as_percent_of_their_mean_size": 7.4}}}, {"quantity": "the wurtzite phase's thickness coupling kt², in %", "methods_and_checks": ["DFT, for one domain at 0 K, from structures that the learned potential PET-MAD proposed. Each functional has its own relaxations. Against measurements, the coupling of stress-free cells in r²SCAN+rVV10 had errors of −4 to +94% (7 values) in AlN and its alloys."], "members": [{"member": "Mg", "r²SCAN+rVV10": 6.8, "r²SCAN": 6.4, "PBEsol": 7.6, "LDA": 7.9, "HSE06": 7.0}, {"member": "Ca", "r²SCAN+rVV10": 6.8, "r²SCAN": 6.4, "PBEsol": 7.5, "LDA": 8.0, "HSE06": 7.0}, {"member": "Zn", "r²SCAN+rVV10": 6.2, "r²SCAN": 5.8, "PBEsol": 6.9, "LDA": 7.3, "HSE06": 6.4}, {"member": "Be", "r²SCAN+rVV10": 6.3, "r²SCAN": 5.9, "PBEsol": 7.1, "LDA": 7.5, "HSE06": 6.5}, {"member": "Sr", "r²SCAN+rVV10": 6.4, "r²SCAN": 6.0, "PBEsol": 7.0, "LDA": 7.4, "HSE06": 6.6}], "agreement": {"margin": 0.15, "all methods": {"on_each_member's_sign": {"agree": 5, "disagree": 0}, "on_each_pair's_order": {"agree": 6, "disagree": 0, "too_close_to_tell": 4}}, "r²SCAN against r²SCAN+rVV10": {"on_each_member's_sign": {"agree": 5, "disagree": 0}, "on_each_pair's_order": {"agree": 7, "disagree": 0, "too_close_to_tell": 3}, "mean_difference": -0.4, "mean_absolute_difference_as_percent_of_the_mean_size": 6.2, "mean_absolute_difference_in_changes_between_members_as_percent_of_their_mean_size": 0.0}, "PBEsol against r²SCAN+rVV10": {"on_each_member's_sign": {"agree": 5, "disagree": 0}, "on_each_pair's_order": {"agree": 6, "disagree": 0, "too_close_to_tell": 4}, "mean_difference": 0.72, "mean_absolute_difference_as_percent_of_the_mean_size": 11.1, "mean_absolute_difference_in_changes_between_members_as_percent_of_their_mean_size": 29.4}, "LDA against r²SCAN+rVV10": {"on_each_member's_sign": {"agree": 5, "disagree": 0}, "on_each_pair's_order": {"agree": 6, "disagree": 0, "too_close_to_tell": 4}, "mean_difference": 1.12, "mean_absolute_difference_as_percent_of_the_mean_size": 17.2, "mean_absolute_difference_in_changes_between_members_as_percent_of_their_mean_size": 29.4}, "HSE06 against r²SCAN+rVV10": {"on_each_member's_sign": {"agree": 5, "disagree": 0}, "on_each_pair's_order": {"agree": 7, "disagree": 0, "too_close_to_tell": 3}, "mean_difference": 0.2, "mean_absolute_difference_as_percent_of_the_mean_size": 3.1, "mean_absolute_difference_in_changes_between_members_as_percent_of_their_mean_size": 0.0}}}, {"quantity": "the wurtzite phase's C33, in GPa", "methods_and_checks": ["DFT, for one domain at 0 K, from structures that the learned potential PET-MAD proposed. Each functional has its own relaxations. Against measurements, the stiffness of stress-free cells in r²SCAN+rVV10 had errors of −16 to +14% (19 values) in AlN and its alloys."], "members": [{"member": "Mg", "r²SCAN+rVV10": 378.0, "r²SCAN": 377.0, "PBEsol": 348.0, "LDA": 364.0, "HSE06": 374.0}, {"member": "Ca", "r²SCAN+rVV10": 363.0, "r²SCAN": 363.0, "PBEsol": 335.0, "LDA": 350.0, "HSE06": 360.0}, {"member": "Zn", "r²SCAN+rVV10": 387.0, "r²SCAN": 386.0, "PBEsol": 357.0, "LDA": 375.0, "HSE06": 383.0}, {"member": "Be", "r²SCAN+rVV10": 387.0, "r²SCAN": 386.0, "PBEsol": 356.0, "LDA": 373.0, "HSE06": 383.0}, {"member": "Sr", "r²SCAN+rVV10": 362.0, "r²SCAN": 361.0, "PBEsol": 334.0, "LDA": 350.0, "HSE06": 359.0}], "agreement": {"margin": 1.5, "all methods": {"on_each_member's_sign": {"agree": 5, "disagree": 0}, "on_each_pair's_order": {"agree": 8, "disagree": 0, "too_close_to_tell": 2}}, "r²SCAN against r²SCAN+rVV10": {"on_each_member's_sign": {"agree": 5, "disagree": 0}, "on_each_pair's_order": {"agree": 8, "disagree": 0, "too_close_to_tell": 2}, "mean_difference": -0.8, "mean_absolute_difference_as_percent_of_the_mean_size": 0.2, "mean_absolute_difference_in_changes_between_members_as_percent_of_their_mean_size": 2.7}, "PBEsol against r²SCAN+rVV10": {"on_each_member's_sign": {"agree": 5, "disagree": 0}, "on_each_pair's_order": {"agree": 8, "disagree": 0, "too_close_to_tell": 2}, "mean_difference": -29.4, "mean_absolute_difference_as_percent_of_the_mean_size": 7.8, "mean_absolute_difference_in_changes_between_members_as_percent_of_their_mean_size": 10.8}, "LDA against r²SCAN+rVV10": {"on_each_member's_sign": {"agree": 5, "disagree": 0}, "on_each_pair's_order": {"agree": 8, "disagree": 0, "too_close_to_tell": 2}, "mean_difference": -13.0, "mean_absolute_difference_as_percent_of_the_mean_size": 3.5, "mean_absolute_difference_in_changes_between_members_as_percent_of_their_mean_size": 8.1}, "HSE06 against r²SCAN+rVV10": {"on_each_member's_sign": {"agree": 5, "disagree": 0}, "on_each_pair's_order": {"agree": 8, "disagree": 0, "too_close_to_tell": 2}, "mean_difference": -3.6, "mean_absolute_difference_as_percent_of_the_mean_size": 1.0, "mean_absolute_difference_in_changes_between_members_as_percent_of_their_mean_size": 4.1}}}]}